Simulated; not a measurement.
{"material": "amorphous SiO₂/largely crystalline HfO₂ with an oxide layer of 50% Be and 50% Ho, at 10.9×10¹⁴ cations/cm²", "family": "thinner and thicker dipole layers between amorphous silica and largely crystalline hafnia", "design": {"dopant": "Ho", "codopant": "Be", "share": 50, "cations": 12}, "added_cations_1e14_per_cm2": {"Be": 5.44, "Ho": 5.44}, "method": "Learned potentials made this structure. NEP89 quenched the two films, and PET-MAD relaxed them, and then, with every mass set to 25 u, melted the middle of the stack at 5000 K, held it at 3200 K for 4.5 ps, cooled it to 1400 K in 9 ps and then to 100 K, and relaxed it. r²SCAN in our DFT code at 500 eV (PAW, Γ point, dipole correction) then relaxed it for up to 12 steps, towards 0.12 eV/Å. Atoms tagged 0 stayed where the potentials put them, and those tagged 2 moved as one body. The undoped stacks' and crystalline oxides' values were calculated beforehand in our DFT code, with the same PAW files. A threshold shift is the vacuum step of a blank, which is the same stack with a layer of HfO₂, less this stack's. The learned potential is poor for open 4f shells, so it melted Y in place of Ho, and only the DFT relaxation tells the two apart. There Ho is trivalent, with its 4f electrons held in the core, so their levels are left out of the gap. The blank's layer has as many cations as this one. What HSE06 adds to the blank is taken from a blank with eight. No cell was tested for whether bonds still join the silica to the hafnia.", "check_against_measurements": "At this dose the method failed its check. With La, Al and Y, mean shifts from the blank were 0.37 V off, where predicting no shift gives 0.29, though the three came out in the measured order. From the stack with no layer, which wasn't the check's zero, they were 0.20 V off. The measured values were interpolated or scaled from other doses, and the other elements and quantities are unchecked at this one. No measured shift was compared for Be. No measured shift was compared for Ho.", "limits": "There is no silicon channel, gate metal or fixed charge, and the layer was put at the interface by hand. The potentials have no explicit long-range electrostatics. PET-MAD's energies favour large dipoles more than r²SCAN's do, so it probably exaggerates differences between layers. The slab's free faces can set its gap. The melt's height is fixed by an assumed volume for each oxide, which the added thickness mostly repeats.", "note": "This is one small glass. Its step scatters from glass to glass by 0.6 to 1.2 V, depending on the layer, so only the mean of many is a prediction. A state's shares are as our DFT code divides it among the atoms, and another division would give other shares.", "caution": "Some of these results are doubtful; see the notes after them.", "zero_of_the_shifts": "The blank only adds HfO₂ to HfO₂, which should shift nothing, yet its vacuum step lies 0.41 ± 0.05 V from that of the stack with no layer, for an unknown cause. So the zero of these shifts is unsure by about that much, and those from the blank were mostly more negative than the measured ones. This layer's mean shift is negative from the blank and positive from the stack with no layer, so the calculation doesn't show which way it moves a threshold.", "threshold_shift_of_all_cells_V": {"mean": -0.375, "standard_error": 0.075, "cells": 128, "mean_from_the_stack_with_no_layer": 0.035}, "r2SCAN": {"vacuum_step_hafnia_less_silica_eV": 0.009, "slab_gap_eV": 3.992, "highest_filled_state_shares": {"O": 0.95, "Si": 0.0, "Hf": 0.05, "Be": 0.0, "Ho": 0.0}, "lowest_empty_state_shares": {"O": 0.63, "Si": 0.1, "Hf": 0.12, "Be": 0.02, "Ho": 0.14}, "threshold_shift_V": -1.479, "largest_force_left_eV_per_angstrom": 0.07, "dopants": {"Be": {"effective_coordination_number": 3.41, "oxygen_bond_angstrom": 1.609, "share_of_its_oxygens_on_Si": 0.24, "share_of_its_oxygens_on_Hf": 0.71}, "Ho": {"effective_coordination_number": 4.94, "oxygen_bond_angstrom": 2.23, "share_of_its_oxygens_on_Si": 0.24, "share_of_its_oxygens_on_Hf": 0.79}}, "Si_O_Si_bridges": 43, "oxygens_on_one_Si": 10, "O_O_bonds": 0}, "structure_from_the_learned_potentials": {"cell_angstrom": [10.5, 10.5, 29.0], "elements": "O O O O O Si Si O Si Si Si O Si Si O O O Si O Si Si O O Si Si Si O O O O O Si O O O O O O O O Si O O O Si O O O O O O O O Si O O O Si Si O Si Si Si O Si O Si O O O O O Hf O O O Hf O Hf O O O O O O O Hf O O O Hf Hf O O O O Hf O O O O O O Hf Hf O Hf O Hf O O Hf O O Hf Hf O O Hf O Hf O Hf O Hf O Hf O O Hf O Hf O O Hf O O O O O O O Hf Hf O Be O O O Ho Ho O Be O O Ho Be O O Be O Ho Ho Ho Be Be O O O O O", "tags": "101011000000111100101101001100010011001110100001010111001011010010110110211222221212112212212221212111111112222111222112211211122212121221211211111111111111111111111111111", "positions_angstrom": [[1.574, 9.086, 11.276], [6.463, 9.793, 5.122], [7.903, 5.403, 12.089], [7.145, 3.904, 5.503], [5.22, 5.473, 12.44], [9.411, 0.924, 8.919], [5.062, 9.721, 5.96], [4.737, 3.018, 6.046], [2.286, 0.317, 6.04], [1.471, 7.931, 7.309], [6.609, 5.971, 8.395], [3.157, 4.156, 7.776], [2.161, 4.297, 11.989], [9.171, 6.152, 11.261], [1.254, 8.212, 8.892], [3.2, 3.113, 12.344], [5.326, 6.929, 8.021], [5.747, 4.28, 6.238], [0.678, 3.77, 12.449], [3.699, 2.698, 7.236], [1.321, 9.574, 9.767], [2.228, 0.645, 12.78], [3.79, 0.089, 5.404], [3.578, 1.56, 12.445], [8.681, 3.822, 6.071], [6.807, 9.943, 8.39], [10.385, 10.379, 9.71], [3.419, 8.815, 13.25], [4.597, 8.189, 5.85], [6.177, 4.528, 7.789], [0.676, 4.201, 8.415], [3.443, 1.341, 9.555], [8.748, 3.639, 7.691], [8.982, 10.395, 5.183], [10.342, 6.303, 12.301], [6.566, 5.853, 9.998], [1.889, 9.407, 6.752], [8.011, 6.479, 7.675], [9.605, 2.382, 9.715], [7.786, 0.69, 8.902], [2.136, 3.985, 9.067], [4.516, 2.015, 8.455], [7.302, 1.638, 13.484], [9.978, 0.842, 7.399], [9.97, 1.032, 5.783], [5.452, 10.163, 7.499], [8.366, 7.775, 5.36], [2.256, 2.457, 9.632], [2.732, 6.909, 7.057], [2.411, 5.552, 12.981], [0.962, 0.732, 5.176], [0.831, 9.338, 13.837], [2.616, 10.464, 9.268], [2.056, 9.456, 12.765], [9.45, 2.54, 5.424], [2.49, 1.681, 6.913], [6.444, 7.663, 11.951], [7.912, 9.303, 5.701], [7.458, 8.642, 11.123], [6.649, 9.1, 9.769], [9.066, 6.73, 6.415], [6.426, 6.035, 11.616], [4.341, 6.862, 6.711], [4.889, 5.607, 5.806], [8.192, 0.23, 13.441], [9.337, 5.275, 5.733], [9.7, 3.858, 8.979], [8.689, 7.621, 10.714], [0.046, 7.358, 6.745], [2.31, 4.836, 10.436], [9.374, 5.021, 10.067], [7.828, 9.237, 7.335], [9.573, 9.402, 22.338], [6.939, 5.938, 19.197], [1.692, 9.408, 19.605], [0.186, 0.652, 22.058], [6.905, 7.651, 23.429], [5.753, 2.402, 23.868], [4.314, 2.4, 22.348], [2.945, 9.393, 23.81], [4.182, 9.257, 20.125], [0.501, 5.902, 23.874], [9.4, 4.459, 18.005], [5.754, 5.905, 23.868], [9.241, 2.483, 20.192], [3.649, 2.428, 20.016], [6.906, 4.152, 23.434], [2.944, 5.896, 23.822], [9.271, 5.863, 20.3], [0.187, 4.15, 22.061], [9.571, 2.402, 22.341], [0.149, 5.89, 18.844], [2.908, 0.65, 21.863], [5.434, 4.15, 22.052], [2.945, 2.392, 23.827], [1.603, 5.969, 20.232], [9.572, 5.902, 22.337], [1.7, 4.528, 18.184], [0.502, 2.399, 23.878], [1.358, 7.306, 18.025], [8.302, 9.905, 17.788], [5.356, 0.57, 18.759], [6.566, 4.317, 16.86], [3.314, 0.443, 19.208], [8.163, 4.082, 19.689], [9.962, 6.822, 15.21], [5.397, 2.693, 17.645], [5.435, 7.648, 22.043], [4.316, 5.898, 22.348], [2.911, 7.638, 21.862], [8.192, 2.405, 23.806], [7.88, 7.752, 19.764], [5.185, 9.133, 15.889], [4.156, 5.982, 20.253], [1.654, 7.647, 23.447], [1.652, 4.147, 23.454], [8.161, 4.152, 21.849], [3.837, 7.181, 17.901], [2.55, 6.011, 16.611], [8.161, 0.656, 21.849], [6.902, 0.652, 23.431], [5.954, 8.358, 18.155], [2.767, 7.647, 19.712], [8.193, 9.402, 23.799], [0.022, 9.209, 18.407], [1.898, 7.111, 15.083], [7.151, 8.97, 16.412], [2.909, 4.139, 21.87], [0.503, 9.399, 23.875], [4.318, 9.398, 22.34], [6.807, 9.352, 20.26], [1.654, 0.648, 23.449], [4.359, 4.426, 18.125], [0.189, 7.652, 22.053], [3.064, 4.386, 19.768], [5.754, 9.402, 23.861], [8.193, 5.906, 23.801], [9.698, 0.95, 13.401], [8.164, 7.65, 21.846], [3.333, 1.914, 17.344], [3.357, 9.756, 17.531], [5.432, 0.652, 22.046], [0.56, 5.562, 14.08], [5.651, 6.051, 17.603], [6.818, 2.733, 19.085], [0.69, 0.117, 16.412], [0.567, 0.73, 17.832], [7.877, 9.81, 14.711], [7.065, 6.967, 16.287], [3.819, 0.364, 15.687], [9.143, 3.104, 12.783], [9.409, 9.315, 20.158], [5.972, 1.687, 14.346], [1.551, 4.489, 15.597], [5.703, 1.698, 15.884], [7.826, 0.686, 19.612], [0.585, 0.43, 14.019], [7.928, 9.901, 12.034], [4.179, 1.133, 10.989], [0.516, 8.117, 15.217], [4.335, 5.951, 15.757], [4.048, 6.799, 13.753], [1.314, 2.698, 16.926], [8.486, 5.345, 16.147], [4.474, 8.648, 17.302], [5.594, 9.478, 19.33], [9.415, 4.239, 14.495], [0.288, 9.173, 16.352], [9.324, 7.432, 18.289], [4.606, 1.32, 13.658], [1.276, 1.038, 15.319]]}, "structure_after_r2SCAN": {"cell_angstrom": [10.5, 10.5, 29.0], "elements": "O O O O O Si Si O Si Si Si O Si Si O O O Si O Si Si O O Si Si Si O O O O O Si O O O O O O O O Si O O O Si O O O O O O O O Si O O O Si Si O Si Si Si O Si O Si O O O O O Hf O O O Hf O Hf O O O O O O O Hf O O O Hf Hf O O O O Hf O O O O O O Hf Hf O Hf O Hf O O Hf O O Hf Hf O O Hf O Hf O Hf O Hf O Hf O O Hf O Hf O O Hf O O O O O O O Hf Hf O Be O O O Ho Ho O Be O O Ho Be O O Be O Ho Ho Ho Be Be O O O O O", "tags": "101011000000111100101101001100010011001110100001010111001011010010110110211222221212112212212221212111111112222111222112211211122212121221211211111111111111111111111111111", "positions_angstrom": [[1.636, 9.061, 11.208], [6.463, 9.793, 5.122], [7.97, 5.472, 12.062], [7.145, 3.904, 5.503], [5.272, 5.49, 12.406], [9.412, 0.924, 8.922], [5.062, 9.721, 5.96], [4.737, 3.018, 6.046], [2.286, 0.317, 6.04], [1.471, 7.931, 7.309], [6.609, 5.971, 8.395], [3.157, 4.156, 7.776], [2.228, 4.335, 11.916], [9.209, 6.205, 11.183], [1.232, 8.212, 8.874], [3.273, 3.151, 12.251], [5.326, 6.929, 8.021], [5.747, 4.28, 6.238], [0.739, 3.806, 12.318], [3.699, 2.698, 7.236], [1.321, 9.578, 9.735], [2.264, 0.698, 12.634], [3.79, 0.089, 5.404], [3.634, 1.596, 12.348], [8.681, 3.822, 6.071], [6.807, 9.943, 8.39], [10.388, 10.384, 9.707], [3.52, 8.91, 13.132], [4.597, 8.189, 5.85], [6.177, 4.528, 7.789], [0.676, 4.201, 8.415], [3.43, 1.336, 9.52], [8.748, 3.639, 7.691], [8.982, 10.395, 5.183], [10.436, 6.367, 12.141], [6.591, 5.872, 9.988], [1.889, 9.407, 6.752], [8.011, 6.479, 7.675], [9.608, 2.384, 9.706], [7.789, 0.692, 8.893], [2.14, 3.989, 9.052], [4.516, 2.015, 8.455], [7.382, 1.737, 13.353], [9.978, 0.842, 7.399], [9.97, 1.032, 5.783], [5.452, 10.163, 7.499], [8.366, 7.775, 5.36], [2.25, 2.459, 9.612], [2.732, 6.909, 7.057], [2.478, 5.608, 12.871], [0.962, 0.732, 5.176], [0.89, 9.418, 13.702], [2.596, 10.474, 9.207], [2.138, 9.503, 12.665], [9.45, 2.54, 5.424], [2.49, 1.681, 6.913], [6.498, 7.699, 11.944], [7.912, 9.303, 5.701], [7.484, 8.677, 11.084], [6.629, 9.094, 9.747], [9.066, 6.73, 6.415], [6.481, 6.069, 11.609], [4.341, 6.862, 6.711], [4.889, 5.607, 5.806], [8.27, 0.33, 13.299], [9.337, 5.275, 5.733], [9.703, 3.856, 8.972], [8.7, 7.662, 10.634], [0.046, 7.358, 6.745], [2.386, 4.875, 10.368], [9.35, 5.03, 10.02], [7.828, 9.237, 7.335], [9.61, 9.594, 22.086], [6.982, 6.112, 18.988], [1.716, 9.587, 19.367], [0.223, 0.844, 21.807], [6.941, 7.844, 23.177], [5.79, 2.594, 23.616], [4.351, 2.592, 22.097], [2.982, 9.585, 23.559], [4.224, 9.431, 19.886], [0.538, 6.094, 23.622], [9.431, 4.639, 17.757], [5.791, 6.097, 23.616], [9.284, 2.668, 19.932], [3.734, 2.618, 19.767], [6.942, 4.344, 23.182], [2.981, 6.089, 23.57], [9.316, 6.04, 20.05], [0.223, 4.342, 21.81], [9.607, 2.594, 22.089], [0.176, 6.066, 18.599], [2.945, 0.842, 21.612], [5.47, 4.342, 21.801], [2.982, 2.584, 23.575], [1.634, 6.16, 19.986], [9.609, 6.094, 22.085], [1.715, 4.654, 17.983], [0.538, 2.591, 23.626], [1.407, 7.456, 17.776], [8.323, 10.1, 17.584], [5.391, 0.744, 18.526], [6.612, 4.477, 16.688], [3.353, 0.628, 19.005], [8.199, 4.259, 19.456], [10.003, 6.953, 15.025], [5.41, 2.871, 17.482], [5.472, 7.84, 21.791], [4.353, 6.09, 22.096], [2.948, 7.83, 21.611], [8.229, 2.598, 23.554], [7.897, 7.956, 19.534], [5.231, 9.325, 15.712], [4.191, 6.166, 19.988], [1.69, 7.839, 23.196], [1.688, 4.339, 23.202], [8.198, 4.344, 21.598], [3.886, 7.367, 17.662], [2.606, 6.14, 16.442], [8.198, 0.848, 21.597], [6.939, 0.845, 23.18], [6.008, 8.518, 17.969], [2.802, 7.835, 19.469], [8.229, 9.595, 23.547], [0.037, 9.406, 18.185], [1.95, 7.216, 14.895], [7.179, 9.114, 16.242], [2.946, 4.332, 21.618], [0.539, 9.592, 23.624], [4.355, 9.59, 22.088], [6.837, 9.56, 20.048], [1.69, 0.84, 23.198], [4.356, 4.611, 17.873], [0.226, 7.845, 21.802], [3.088, 4.571, 19.542], [5.79, 9.594, 23.61], [8.23, 6.098, 23.549], [9.778, 1.038, 13.245], [8.2, 7.842, 21.595], [3.339, 2.074, 17.157], [3.389, 9.913, 17.336], [5.468, 0.844, 21.795], [0.612, 5.671, 13.955], [5.692, 6.22, 17.412], [6.832, 2.909, 18.909], [0.757, 0.271, 16.205], [0.571, 0.911, 17.597], [7.952, 9.909, 14.552], [7.095, 7.115, 16.075], [3.868, 0.548, 15.559], [9.217, 3.174, 12.689], [9.426, 9.51, 19.916], [6.037, 1.778, 14.205], [1.626, 4.598, 15.414], [5.731, 1.869, 15.724], [7.839, 0.878, 19.397], [0.691, 0.535, 13.839], [7.982, 9.979, 11.907], [4.221, 1.124, 10.908], [0.562, 8.258, 15.024], [4.384, 6.087, 15.565], [4.083, 6.881, 13.611], [1.338, 2.846, 16.732], [8.493, 5.484, 15.949], [4.515, 8.82, 17.096], [5.633, 9.669, 19.112], [9.485, 4.337, 14.362], [0.332, 9.333, 16.142], [9.35, 7.622, 18.056], [4.686, 1.349, 13.523], [1.387, 1.166, 15.123]]}, "notes_on_the_results": {"known_limit": "Where our DFT code holds a lanthanide's 4f shell in the core, it uses pslibrary's PAW files with an added f projector. That projector was set by agreement with VASP, so a repeat in VASP isn't wholly independent. "}, "run_times": ["melt and quench of 2 cells with the learned potential PET-MAD, 64 runs (171 atoms): 2,297 to 5,352 s each on 4 vCPUs (AMD EPYC, Intel Xeon).", "r²SCAN relaxation in our DFT code, 128 runs (171 atoms): 134 to 730 s each on 16 vCPUs (AMD EPYC, Intel Xeon).", "HSE06 single point in our DFT code, 4 runs (171 atoms): 404 to 484 s each on 16 vCPUs (AMD EPYC)."]}